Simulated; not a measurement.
{"formula": "Ba2FeWO6", "space_group": "R-3m", "property": "Bader charges", "method": {"name": "r²SCAN+U (U = 2.5 eV on Fe and 3 eV on W), with Bader's analysis of the density", "program": "our DFT code", "known_error": "In our tests on over 100 crystals, our DFT code's and VASP's mean charges of an element differed by 0.01 e in the median, and by about 0.3 e at most, in perchlorates, where our DFT code's match a calculation with all the electrons."}, "notes": ["Sites are numbered by element in the order of the structure's list, and are given only where an element's atoms differ by 0.05 e or more.", "A Bader charge is not an oxidation state: in a salt it's usually smaller, and in an alloy it also counts how the atoms share the space.", "Our own script averages the atoms' charges, and gives any maximum of the density on a bond between two like atoms of a non-metal or metalloid to those atoms.", "The values leave out spin–orbit coupling.", "The remaining notes are on the crystal's structure and ground state.", "In our tests on oxides, the gap in r²SCAN with a U missed measured ones by 0.5 eV on average, and was about as often too wide as too narrow.", "r²SCAN+U can choose the wrong magnetic order, or give one to a crystal that really has none."], "structure": {"cell": {"a": 5.86, "c": 28.261}, "sites": [["Ba", "6c", 0, 0, 0.1287], ["Ba", "6c", 0, 0, 0.283], ["Fe", "6c", 0, 0, 0.4063], ["W", "3a", 0, 0, 0], ["W", "3b", 0, 0, 0.5], ["O", "18h", 0.1555, 0.8445, 0.0389], ["O", "18h", 0.1554, 0.8446, 0.4602]], "relaxed_in": "r²SCAN+U (U = 2.5 eV on Fe and 3 eV on W)", "starting_structure": "a calculated one from the Alexandria database"}, "values": {"mean_charges_e": {"Ba": 1.62, "Fe": 1.49, "W": 3.12, "O": -1.31}, "charges_of_unlike_sites_e": {"W1": 3.17, "W2": 3.06}, "mean_basin_volumes_Å3": {"Ba": 22.3, "Fe": 8.9, "W": 8.4, "O": 13.0}}, "ground_state": {"method": "r²SCAN+U", "program": "our DFT code", "energy_above_hull_meV_per_atom": 41, "magnetic_order": "antiferromagnetic"}, "notes_on_the_results": {"notes": ["The remaining notes are on the crystal's structure and ground state.", "The crystal lies 41 meV per atom above another structure of this formula, one from the Materials Project in space group C2/c."]}, "run_times": {"this_property": ["Our DFT code, r²SCAN+U single point with Bader charges (40 atoms, 100 k-points, spin-polarised): 2.2 min on 16 vCPUs (AMD EPYC)."]}}